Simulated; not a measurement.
{"step": "N(CH3)2* → CH3NCH2* + H*", "face": "Mo(111)", "about": "Part of a network of reactions for the thermal atomic layer deposition of Mo on itself. The slab was cut from the crystal at rev-vdW-DF2's lattice (a = 3.149 Å), and is 9.7 Å thick, with its lowest 50% of atoms held. In rev-vdW-DF2 its surface energy is 8% above that of the lowest face that was tried, (110). In rev-vdW-DF2's tests of this slab with Cl, CO and an adatom, a finer k-mesh than the energies' moved an energy of adsorption by up to 0.03 eV (1.5%), a wider cell (where the site was the same) by 0.010 eV (0.6%), and more held layers by 0.06 eV (3.7%), where the percentages are of those energies' mean size.", "method": "Plane-wave PAW DFT in our DFT code. rev-vdW-DF2 made the structures and vibrations, from starts that learned potentials proposed, and r²SCAN+rVV10, optB88-vdW and RPBE are single points on those structures. optB88-vdW is close kin to rev-vdW-DF2, so their agreement shows little, and RPBE has no dispersion, so it binds large fragments too weakly. A star marks what is adsorbed. Each fragment is alone in its cell on a clean face, where a film that grows is crowded and rough. Energies are electronic, with no zero-point energy unless they say so. The slab is Mo84, with its lowest 42 atoms held, in a cell of 1.20 nm² by 27.5 Å, with a dipole correction. Its k-mesh is 2×2 shifted for structures and 3×3 shifted for energies, which are extrapolated from a Gaussian smearing of 0.2 eV. Each energy had a search for lower electronic states. rev-vdW-DF2's also tested for a magnet, and the other methods have spin only where it found one. Wavenumbers are with the slab held still, so by the reduced mass the stretch of a bond to one of its atoms is too low, by up to about half where that atom is much the lighter. Reactants and products are each at their lowest found, and apart, from runs that aren't among those timed here. Atoms count as bonded within 1.22 times the sum of their covalent radii plus 0.1 Å, and hollows of different stacking aren't told apart.", "search": "The learned potential PET-MAD began 18 scans and 40 guesses with the bonds half made, and refined the lowest, which it also tried at 24 other places. Another learned potential climbed from 32 copies of the lowest tops. DFT tried 4 of the lowest paths, and a lower one may exist. Moves between sites and conformers are taken to be faster than the step. One calculator jumped between all these structures, which is the likely cause of any warning on its trajectory's energy.", "known_errors": ["Against 15 barriers of small molecules on Ru, Rh, Ir and NiAl, derived from measurements (three are those of functionals that match molecular beams, one of them RPBE), the mean absolute error was 0.41 eV (46% of the mean size) in rev-vdW-DF2, 0.50 (55%) in r²SCAN+rVV10, 0.35 (39%) in optB88-vdW and 0.16 (18%) in RPBE. On average rev-vdW-DF2 put the 7 from the gas 0.56 eV (77%) too low, the 5 splittings on the surface 0.29 eV (31%) too low and the 3 recombinations 0.28 eV (22%) too high. In rev-vdW-DF2, 29 differences between them of over 0.2 eV (0.87 on average) were 58% off, and 86% had the right sign. So rev-vdW-DF2 missed our pass mark (0.2 eV and 25%, with differences under 50% off and 85% right in sign). RPBE met it. Trends between faces are barely tested. No measured case had a halogen, a precursor or a large ligand, or was on Mo or a silicide.", "A random 162 steps were searched again on PET-MAD alone, about three times as hard and from another seed. In rev-vdW-DF2 its top was over 0.1 eV lower (about 14% of a typical barrier) in 24, and that much higher in 11. Only 10 of the lower ones were converged saddles that lead to the products, and those were at most 0.5 eV lower.", "As a test of the program alone, VASP made r²SCAN+rVV10 single points on the same structures for 1099 steps of smaller fragments without spin. Its barriers differed from our DFT code's by a mean 0.004 eV (0.6% of their mean size), and by at most 0.03."], "outcome": "The top is a saddle that was converged on DFT's forces, with a negative curvature along its mode. DFT relaxations from its two sides gave the structures before and after it. Those could stop at 0.05 eV/Å, so either may be a shelf and no true minimum.", "top_above_the_reactants_eV": {"rev-vdW-DF2": 0.61, "r²SCAN+rVV10": 0.66, "optB88-vdW": 0.68, "RPBE": 0.64, "range": "0.07 eV, 11% of their mean size (0.07 eV without RPBE)"}, "reaction_energy_eV": {"rev-vdW-DF2": -0.3, "r²SCAN+rVV10": -0.33, "optB88-vdW": -0.26, "RPBE": -0.24, "range": "0.09 eV, 32% of their mean size (0.07 eV without RPBE)", "signs": "agree"}, "rates": {"about": "By transition-state theory, at kT/h over the highest in free energy of the top and the two sides, with no tunnelling, diffusion or count of equivalent paths. Where two fragments meet, a constant is per site, and is to be multiplied by both coverages. The adsorbate's atoms vibrate harmonically on a rigid slab, with imaginary modes and those under 50 cm⁻¹ raised to that, which understates the entropy of what is loosely bound.", "°C": [200, 300, 400], "forward": {"rev-vdW-DF2_zero_point_change_to_the_top_eV": -0.13, "rev-vdW-DF2_prefactor_over_the_top_at_300_°C_per_s": "2.5e+12", "log10_rate_constant_per_s": {"rev-vdW-DF2": [7.2, 8.2, 8.8], "r²SCAN+rVV10": [6.7, 7.7, 8.5], "optB88-vdW": [6.5, 7.6, 8.3], "RPBE": [6.9, 7.9, 8.6], "range": [0.7, 0.6, 0.5], "range_without_RPBE": [0.7, 0.6, 0.5]}}, "backward": {"rev-vdW-DF2_zero_point_change_to_the_top_eV": 0.02, "rev-vdW-DF2_prefactor_over_the_top_at_300_°C_per_s": "5.7e+12", "log10_rate_constant_per_s": {"rev-vdW-DF2": [2.8, 4.6, 5.8], "r²SCAN+rVV10": [1.9, 3.8, 5.1], "optB88-vdW": [2.5, 4.3, 5.6], "RPBE": [3.1, 4.8, 6.0], "range": [1.2, 1.0, 0.9], "range_without_RPBE": [0.9, 0.8, 0.7]}}}, "in_rev-vdW-DF2": {"apart": {"N(CH3)2*": "N to 2 Mo", "CH3NCH2*": "C to 2 Mo; N to 2 Mo", "H*": "H to 2 Mo"}, "along_the_path": {"before": {"eV_against_the_top_on_the_structures_mesh": -0.61, "parting_C6–H7_Å": 1.1, "bonded": "N to 2 Mo"}, "top": {"eV_against_the_top_on_the_structures_mesh": 0.0, "parting_C6–H7_Å": 1.55, "bonded": "N to 2 Mo; C to 1 Mo; H to 1 Mo"}, "after": {"eV_against_the_top_on_the_structures_mesh": -0.5, "parting_C6–H7_Å": 2.66, "bonded": "N to 2 Mo; C to 1 Mo; H to 2 Mo"}}, "at_the_top": {"bonds_to_the_slab_Å": {"N5–Mo(s)": [2.17, 2.2], "C6–Mo(s)": [2.3], "H7–Mo(s)": [1.83]}, "own_bonds_Å": {"C1–H2": 1.1, "C1–H3": 1.11, "C1–H4": 1.1, "C1–N5": 1.47, "N5–C6": 1.41, "C6–H8": 1.1, "C6–H9": 1.1}, "bader_charge_e": -0.7, "bader_charges_e": {"C1": 0.3, "H2": 0.01, "H3": -0.02, "H4": 0.01, "N5": -1.13, "C6": 0.23, "H7": -0.18, "H8": 0.04, "H9": 0.03}, "work_function_eV": {"clean": 4.27, "with_it": 3.77}, "d_band_centre_of_the_bonded_atoms_when_clean_eV": -0.15, "largest_move_of_a_slab_atom_Å": 0.14, "wavenumbers_cm-1": "946i 89 123 192 222 240 335 398 460 519 898 920 1052 1072 1098 1182 1203 1366 1400 1416 1430 1609 2800 2909 2915 2954 3001", "structure_Å": "C1 0.00 0.00 2.35; H2 -0.78 -0.50 2.95; H3 0.59 -0.75 1.79; H4 0.72 0.49 3.03; N5 -0.61 0.96 1.42; C6 -0.88 2.23 1.96; H7 -0.31 3.48 1.23; H8 -1.90 2.62 1.81; H9 -0.47 2.41 2.97; Mo(s) -1.17 0.35 -0.62; Mo(s) 0.53 2.29 0.14"}}, "run_times": ["a search for a fragment's poses with the learned potential PET-MAD (93 atoms): 336 s on 16 vCPUs (Intel Xeon).", "a search for a step's saddles with the learned potential PET-MAD (93 atoms): 1,022 s on 16 vCPUs (AMD EPYC).", "rev-vdW-DF2 search for a saddle and its ends in our DFT code, with the learned potential PET-MAD choosing the steps, 2 runs (93 atoms): 632 to 2,063 s each on 16 vCPUs (AMD EPYC, Intel Xeon).", "rev-vdW-DF2 relaxation of a slab in our DFT code (84 atoms): 71 s on 16 vCPUs (Intel Xeon).", "rev-vdW-DF2 single point on a slab in our DFT code, with a search for lower electronic states, 3 runs (84 to 93 atoms): 73 to 774 s each on 16 vCPUs (AMD EPYC, Intel Xeon).", "r²SCAN+rVV10 single point on a slab in our DFT code, with a search for lower electronic states, 2 runs (84 to 93 atoms): 220 to 483 s each on 16 vCPUs (AMD EPYC, Intel Xeon).", "optB88-vdW single point on a slab in our DFT code, with a search for lower electronic states, 2 runs (84 to 93 atoms): 70 to 617 s each on 16 vCPUs (AMD EPYC, Intel Xeon).", "RPBE single point on a slab in our DFT code, with a search for lower electronic states, 2 runs (84 to 93 atoms): 80 to 250 s each on 16 vCPUs (AMD EPYC, Intel Xeon).", "searches for saddles and their ends with a learned potential, and not DFT (93 atoms): 18 s on one shared H100.", "rev-vdW-DF2 force constants of an adsorbate by finite differences in our DFT code, 2 runs (93 atoms): 524 to 789 s each on 16 vCPUs (AMD EPYC)."]}